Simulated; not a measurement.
{"formula": "CuFeS2", "space_group": "I-42d", "property": "sound speeds, the Debye temperature, and rough estimates of the thermal conductivity", "method": {"name": "Christoffel's equation for sound, starting from the crystal as relaxed in rVV10", "program": "VASP 6.6.1", "run_in": "rVV10", "by_quantity": ["Debye temperature, longitudinal speed of sound, transverse speed of sound: rVV10, from the elastic constants"], "in_general": "The elastic constants, from strained cells in the ground state's own method, give the speeds and the Debye temperature. Cahill's model gives the conductivity of a glass, and Slack's formula a rough one for the crystal, with no scattering calculated and the anharmonicity guessed from Poisson's ratio. In our test on 51 measured crystals, with r²SCAN's elastic constants, Slack's was typically off by a factor of 2.6, either way. The ground state's own program gives the stresses. Our own scripts fit the elastic constants to them, and apply the published formulas.", "caveats": ["The ground state's runs didn't search the filling of the open d or f shell, so a state of lower energy, perhaps with a gap, may have been missed."]}, "structure": {"cell": {"a": 5.289, "c": 10.408}, "sites": [["Cu", "4a", 0, 0, 0], ["Fe", "4b", 0, 0, 0.5], ["S", "8d", 0.2612, 0.25, 0.125]], "relaxed_in": "rVV10", "starting_structure": "a measured one from the Crystallography Open Database"}, "values": {"longitudinal_sound_speed_of_a_polycrystal_in_km/s": 5.03, "shear_sound_speed_of_a_polycrystal_in_km/s": 2.35, "Debye_mean_of_the_sound_speeds_in_km/s": 2.63, "highest_sound_speed_in_any_direction_in_km/s": 5.24, "lowest_sound_speed_in_any_direction_in_km/s": 1.94, "acoustic_impedance_of_a_polycrystal_in_MRayl": 21.1, "Debye_temperature_from_the_elastic_constants_in_K": 298, "least_lattice_thermal_conductivity_at_300_K_by_Cahill's_model_in_W/(m_K)": 0.72, "lattice_thermal_conductivity_at_300_K_by_Slack's_formula_in_W/(m_K)": null}, "notes_on_the_results": {"notes": ["Sound, from the elastic constants by VASP's rVV10: in a polycrystal 5.03 km/s lengthwise and 2.35 in shear, from a bulk modulus of 75.3 GPa, a shear modulus of 23.1 GPa and a density of 4.19 g/cm³. Its acoustic impedance is 21.1 MRayl.", "The three waves' speeds in km/s are 4.82, 2.67 and 2.65 along a; 4.76, 2.67 and 2.67 along c. Over all directions they range from 1.94 to 5.24.", "Debye temperature: 298 K, from a mean speed of 2.63 km/s, which is over the single crystal's directions and weights the slowest waves most.", "Cahill's model gives 0.72 W/(m K) at 300 K for the conductivity that its lattice would have as a glass, which is roughly the least that it could have.", "In rVV10 it is a metal, whose electrons carry and scatter heat, so Slack's estimate is left out."]}, "run_times": {"this_calculation": ["The learned potential PET-OMat, finite-difference Hessian to precondition DFT's relaxation, 5 runs (8 atoms): 9 to 10 s each on 4 vCPUs (Intel Xeon), summing to 47 s.", "VASP, rVV10 relaxation in a fixed cell for the elastic constants, 5 runs (8 atoms, 13×13×13 k-mesh, spin-polarised): from 34 min (3 steps) to 2.8 h (4 steps) on 16 vCPUs, summing to 8.8 h.", "Together these used 140 vCPU-hours."]}}